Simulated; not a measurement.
{"formula": "Sc2RhPtIn4", "space_group": "Amm2", "property": "optical response and colour of a metal", "method": {"name": "r²SCAN", "program": "dft", "known_error": "In our tests on 21 metals, its reflectance near 633 nm missed the measured one by 4 percentage points in the median, but by 19 to 28 in copper, TiN and AuAl₂, and in an earlier test by 38 in VN."}, "notes": ["The spectrum is that of independent particles, without local fields or spin–orbit coupling. The free electrons' damping isn't calculated, but taken as 0.1 eV. The transitions between bands are smeared by 0.1 eV, and their lifetimes, which would smooth peaks and dips, are left out.", "A reflectance is a flat surface's at normal incidence, and the colour is that of its mirror reflection in daylight. They and ε are means over polarisations. The film is free-standing and has that mean ε, and the sunlight is AM1.5G. The sphere is far smaller than the wavelength, and a value for a range is a mean over photon energy. The dip is the lowest clear local minimum from 390 to 750 nm, and its place is only rough.", "The lowest plasmon is taken as the first energy at which ε₁ rises through zero with an ε₂ under 2, or under 5 if that zero is sharp. The strongest peak of energy loss can lie far higher. Over 8 eV ε₁ often grazes zero, so the plasmon can be many eV wide, and another zero could have counted. Its energy hasn't been tested against measurement."], "caution": "The crystal's structure or ground state is in some doubt; see the notes after the results.", "structure": {"cell": {"a": 7.72, "b": 4.242, "c": 9.984}, "sites": [["Sc", "2a", 0, 0, 0], ["Sc", "2b", 0.5, 0, 0.141], ["Rh", "2a", 0, 0, 0.2845], ["Pt", "2b", 0.5, 0, 0.852], ["In", "4c", 0.199, 0, 0.7078], ["In", "4c", 0.2951, 0, 0.4299]], "relaxed_in": "r²SCAN", "starting_structure": "a calculated one from the Open Quantum Materials Database"}, "values": {"unscreened_plasma_energy_of_free_electrons_eV": 4.0, "least_unscreened_plasma_energy_over_polarisations_eV": 3.81, "polarisation_of_plasmon_and_onset": "along b", "lowest_plasmon_eV": 12.52, "interband_onset_eV": null, "reflectance_percent": {"450 nm": 54, "550 nm": 50, "633 nm": 53, "650 nm": 54}, "permittivity_at_633_nm": {"ε1": -0.41, "ε2": 18}, "dip_in_reflectance": {"wavelength_nm": 580, "reflectance_percent": 49}, "interband_ε2": {"0.5 eV": 43, "0.75 eV": 34, "1 eV": 34, "1.25 eV": 26, "1.5 eV": 23, "2 eV": 17, "3 eV": 14, "5 eV": 7.9}, "plasmonic_quality_−ε1/ε2_at_633_nm": 0.02, "colour_CIELAB": {"L*": 77, "a*": 1, "b*": -3, "C*": 3}, "sunlight_absorbed_by_an_opaque_piece_percent": 43, "daylight_through_a_10_nm_film_percent": 24, "width_of_hyperbolic_range_eV": 0.0, "absorption_of_a_small_sphere_in_water_um2_per_um3": {"400 to 700 nm": 15, "700 to 1350 nm": 5.5}, "mean_interband_ε2_from_800_to_2500_nm": 31}, "ground_state": {"method": "r²SCAN", "program": "dft", "energy_above_hull_meV_per_atom": 62, "magnetic_order": "none"}, "notes_on_the_results": {"notes": ["The free electrons' plasma energy is 4.00 eV (3.8 along a, 4.3 along b and 3.9 along c). The plasmon is given for light polarised along b, where the crystal conducts best. That polarisation's ε₁ first rises through zero at 1.29 eV, but with an ε₂ of 24 that is too damped to count as a plasmon. The lowest zero that is sharp, or has little loss, is the plasmon at 12.52 eV.", "For light polarised along b, the ε₂ of the transitions between bands is already over 1 at 0.3 eV, the lowest energy that is looked at, so no onset is given. A clear window, in which it stays under 1 just above the plasmon, is looked for only where the plasmon lies under 5 eV.", "At 633 nm, by axis, ε is 2.5 + 21i along a, −2.9 + 15i along b and −0.85 + 18i along c.", "The absorption of a small sphere of it in water has no strong, clear peak between 0.5 and 5 eV, but rises to 67 μm² per μm³ by 5 eV. The sphere's plasmon needs ε₁ near −3.5 and a small ε₂.", "From 2.53 eV to 4.52 eV, ε₁ is negative for one polarisation and positive for another, and that is the widest of several such stretches. But to count as hyperbolic it has to be larger in size than ε₂ in both, and no such range is 0.05 eV wide. Within that stretch it comes nearest at 4.08 eV, where ε is −5.1 + 9.8i along a, −1.9 + 9.6i along b and 1.2 + 10i along c.", "The remaining notes are on the crystal's structure and ground state.", "Started from a learned potential's guess instead, DFT relaxes the crystal into another form, with space group Amm2 and 20.40 Å³ per atom, which is 7 meV per atom lower, and which the energy above the hull doesn't count."]}, "run_times": {"this_property": ["r²SCAN single point with independent-particle optics (8 atoms, 400 k-points, 200-point k-mesh for the optics, 124 bands, k·p interpolation between the k-points): 78 s on 4 vCPUs (AMD EPYC)."]}}